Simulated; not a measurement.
{"reaction": "TaI5 → TaI4 + I", "what": "Loss of I from tantalum pentaiodide as a radical, in the gas", "about": "Each species is calculated as one uncharged molecule in vacuum, in its lowest form found, whatever its form in a real solid, liquid or vapour. Molecules are chosen to fill series, and some have never been made.", "series": ["Loss of I from MI5 as a radical, in the gas", "Loss of X from TaX5 as a radical, in the gas", "Loss of I from TaIZ4 as a radical, in the gas", "Loss of I from TaIₙ as a radical, in the gas"], "method": {"program": "The DFT code, in Gaussian basis sets, with all electrons and scalar relativity (X2C).", "structures": "Shapes, conformers and spins were searched with the learned potential OrbMol-v2. The lowest few of each spin were then relaxed in PBE0-D3(BJ), which also gave the harmonic vibrations. That used x2c-TZVPPall on C and H, and the energies' basis on other atoms.", "energies": "Single points on those structures, each with a search for lower electronic states, in x2c-TZVPPall (quadruple zeta from K on) with added diffuse functions, and with no counterpoise correction. Open shells are unrestricted, and so is a singlet where that lowers it. Each species has the spin that is lowest in ωB97M-V, which is the main method. ωB97M(2) is a double hybrid. Its second-order term can fail badly for a partly filled d shell, above all in the first row.", "CCSD(T)": "On restricted Hartree–Fock orbitals, in x2c-TZVPPall, plus MP2's change on going to x2c-QZVPPall with added diffuse functions. Hf to Hg instead have cc-pwCVTZ-PP and cc-pwCVQZ-PP, with core potentials. The valence is correlated, with any shells just under it, and the rest is frozen. It isn't extrapolated to a complete basis.", "thermal_terms": "An ideal gas at 1 bar, of rigid rotors with PBE0-D3(BJ)'s unscaled harmonic vibrations. The entropy of modes under about 100 cm⁻¹ is damped by Grimme's formula. Only one conformer counts, so entropies and free energies of floppy molecules are rough. All the methods share these terms, and the spin–orbit shift.", "charges_and_bond_orders": "Intrinsic charges and spin populations come from the DFT code's own form of intrinsic atomic orbitals, and bond orders are Wiberg–Mayer indices in similar orbitals.", "spin_orbit_coupling": "Its shift is that of self-consistent two-component PBE0, in a triple-zeta basis with spin–orbit core potentials on heavy atoms. A light degenerate radical has its first-order lowering instead, and a free F, Cl or Br atom has its hydride's shift plus that lowering (an atom's from the DFT code's built-in PBE atom)."}, "check_against_measurements": "On 30 measured transition metals' bond enthalpies (nearly all to F, Cl or methyl, and none of them to Zr or Hf), ωB97M-V is off by a mean of 18 kJ/mol (4.8%), and passes the marks that were set beforehand. Its changes between like molecules are 23% off, and 47 of the 49 clear ones have the right sign. The other methods' mean errors are PBE0-D3(BJ) 3.7%, r²SCAN-D4 6.2%, ωB97M(2) 5.3%, CCSD(T) 3.8% on 25. CCSD(T)'s leaves out 1 case with a free Cu atom or opposed spins, withheld by a rule made after this check showed that such values can be far off.", "check_of_the_search": "Of 139 random reactions that were searched again, with 2.5 times the effort and other random starts, 0 of 263 species and 2 of 32 saddles came out over 4 kJ/mol lower. The largest fall in a barrier was 41 kJ/mol (13%). The reaction enthalpies moved by a mean of 0.1 kJ/mol (0.04%). That leaves out 1 whose repeat hadn't ended.", "doubts": ["Some of these results are doubtful; see the notes after them."], "products_less_reactants": {"enthalpy_at_298_K_kJ_per_mol": {"ωB97M-V": 150.9, "PBE0-D3(BJ)": 185.7, "r²SCAN-D4": 184.7, "ωB97M(2)": 187.3, "CCSD(T)": 181.5}, "agreement": "The 5 values agree on its sign. They span 36 kJ/mol, or 24% of ωB97M-V's.", "its_parts_kJ_per_mol": {"ωB97M-V electronic energy": 181.3, "spin–orbit shift": -29.0, "PBE0-D3(BJ) zero-point energy": -1.9, "heating to 298 K": 0.5}, "PBE0-D3(BJ)_entropy_at_298_K_J_per_mol_K": 143, "ωB97M-V_Gibbs_energy_at_1_bar_kJ_per_mol": {"298 K": 108, "500 K": 78, "700 K": 49}, "D3(BJ)_dispersion's_part_of_PBE0's_value_kJ_per_mol": 17.6}, "the_broken_bond_in_PBE0-D3(BJ)": {"ligand": "I", "distances_Å": {"Ta–I": 2.693}, "bond_order": 1.03, "relaxed_force_constant_N_per_m": 134, "ligand's_intrinsic_charge_e": -0.2, "ligand's_Bader_charge_e": -0.42, "electronic_energy_to_part_the_unrelaxed_fragments_kJ_per_mol": 290, "their_relaxation_afterwards_kJ_per_mol": {"the rest": -74, "the ligand": 0}}, "ceilings_on_the_rate": {"method": "A rough ceiling, as no path was searched: the equilibrium constant, times the rate at which the two products would rejoin if every collision of hard spheres 5 Å across did so, and at most kT/h. A barrier to rejoining, a change of spin or the need to line up makes the real rate lower, perhaps by powers of ten. It's the forward rate alone, in the high-pressure limit, so a small molecule at a reactor's pressure can be far slower, and a surface far faster. The rates aren't checked against measurements, and an error of 10 kJ/mol changes one 8-fold at 300 °C. The methods share their entropies, whose error can be tenfold too, and isn't in the spread.", "200 °C": {"log10_of_the_rate_per_s": {"ωB97M-V": 0.5, "PBE0-D3(BJ)": -3.4, "r²SCAN-D4": -3.3, "ωB97M(2)": -3.5, "CCSD(T)": -2.9}, "spread_across_methods_in_powers_of_ten": 4.0, "in_ωB97M-V": {"set_by": "the products' parting", "ΔH_kJ_per_mol": 150, "log10_of_the_prefactor_of_exp(−ΔH/RT)_per_s": 17.1}}, "300 °C": {"log10_of_the_rate_per_s": {"ωB97M-V": 3.4, "PBE0-D3(BJ)": 0.2, "r²SCAN-D4": 0.3, "ωB97M(2)": 0.0, "CCSD(T)": 0.6}, "spread_across_methods_in_powers_of_ten": 3.3, "in_ωB97M-V": {"set_by": "the products' parting", "ΔH_kJ_per_mol": 150, "log10_of_the_prefactor_of_exp(−ΔH/RT)_per_s": 17.0}}, "400 °C": {"log10_of_the_rate_per_s": {"ωB97M-V": 5.4, "PBE0-D3(BJ)": 2.7, "r²SCAN-D4": 2.8, "ωB97M(2)": 2.6, "CCSD(T)": 3.0}, "spread_across_methods_in_powers_of_ten": 2.8, "in_ωB97M-V": {"set_by": "the products' parting", "ΔH_kJ_per_mol": 149, "log10_of_the_prefactor_of_exp(−ΔH/RT)_per_s": 17.0}}}, "species": [{"species": "TaI5", "name": "tantalum pentaiodide", "formula": "I5Ta", "spin": "singlet", "starts_relaxed": {"by the learned potential": 16, "by DFT, until clearly higher": 3}, "in_PBE0-D3(BJ)": {"bonds_to_the_centre": [{"ligand": "I", "count": 2, "distances_Å": {"Ta–I": 2.693}, "bond_order": 1.03, "relaxed_force_constant_N_per_m": 134, "ligand's_intrinsic_charge_e": -0.2}, {"ligand": "I", "count": 3, "distances_Å": {"Ta–I": 2.639}, "bond_order": 1.14, "relaxed_force_constant_N_per_m": 139, "ligand's_intrinsic_charge_e": -0.13}], "angles_degrees": {"I–Ta–I": [90, 120, 180]}, "centre's_charge_e": {"intrinsic": 0.79, "Bader": 1.96}, "dipole_moment_D": 0.0, "highest_filled_level_eV": -7.27, "orbital_gap_eV": 3.41, "zero_point_energy_kJ_per_mol": 8.3, "entropy_at_298_K_J_per_mol_K": 478, "strongest_harmonic_infrared_bands_[cm⁻¹,km/mol]": [[197, 86], [215, 80]], "atoms_Å": "Ta 0.000 0.000 0.000; I 1.691 2.094 -0.089; I 1.513 -1.142 1.836; I -1.691 -2.094 0.089; I 0.448 -0.469 -2.559; I -1.960 1.614 0.723"}}, {"species": "TaI4", "name": "tantalum tetraiodide", "formula": "I4Ta", "spin": "doublet", "⟨S²⟩_in_ωB97M-V": 0.755, "starts_relaxed": {"by the learned potential": 16, "by DFT, until clearly higher": 5}, "in_PBE0-D3(BJ)": {"bonds_to_the_centre": [{"ligand": "I", "count": 4, "distances_Å": {"Ta–I": 2.613}, "bond_order": 1.16, "relaxed_force_constant_N_per_m": 195, "ligand's_intrinsic_charge_e": -0.18}], "angles_degrees": {"I–Ta–I": [107, 115]}, "centre's_charge_e": {"intrinsic": 0.71, "Bader": 1.71}, "centre's_intrinsic_spin_population": 0.93, "dipole_moment_D": 0.0, "highest_filled_level_eV": -5.52, "orbital_gap_eV": 2.07, "zero_point_energy_kJ_per_mol": 6.5, "entropy_at_298_K_J_per_mol_K": 441, "strongest_harmonic_infrared_bands_[cm⁻¹,km/mol]": [[215, 32], [228, 61]], "atoms_Å": "Ta 0.000 0.000 0.000; I -0.088 2.071 -1.591; I -1.358 0.267 2.216; I 2.501 -0.335 0.678; I -1.053 -2.004 -1.304"}}, {"species": "I", "name": "iodine atom", "formula": "I", "smiles": "[I]", "spin": "doublet", "⟨S²⟩_in_ωB97M-V": 0.753}], "notes_on_the_results": {"doubts": ["ωB97M-V's reaction energy is 31 kJ/mol below CCSD(T)'s 212 (both electronic), so the main value is unsure."]}, "run_times": ["search over shapes, conformers and spins, with the learned potential OrbMol-v2, 2 runs (5 to 6 atoms): 20 to 21 s each on 4 vCPUs (AMD EPYC).", "PBE0-D3(BJ) relaxations and vibrations, in the DFT code, 2 runs (5 to 6 atoms): 1,036 to 3,646 s each on 8 vCPUs (AMD EPYC).", "single points in four functionals, with PBE0's charges and bond orders, in the DFT code, 2 runs (5 to 6 atoms): 277 to 608 s each on 8 vCPUs (AMD EPYC).", "PBE0-D3(BJ) relaxations and vibrations, in the DFT code (1 atoms): 6 s on 4 vCPUs (AMD EPYC).", "single points in four functionals, with PBE0's charges and bond orders, in the DFT code (1 atoms): 7 s on 4 vCPUs (AMD EPYC).", "PBE0 single points without and with spin–orbit coupling, in the DFT code, 2 runs (5 to 6 atoms): 21 to 146 s each on 8 vCPUs (AMD EPYC).", "CCSD(T) in a triple-zeta basis, and MP2 in a quadruple-zeta one, in the DFT code (6 atoms): 33 s on one H200.", "CCSD(T) in a triple-zeta basis, and MP2 in a quadruple-zeta one, in the DFT code, in which at least one calculation stopped for want of memory (5 atoms): 461 s on 16 vCPUs (AMD EPYC).", "CCSD(T) in a triple-zeta basis, and MP2 in a quadruple-zeta one, in the DFT code (5 atoms): 1,414 s on 32 vCPUs (AMD EPYC).", "PBE0 single points without and with spin–orbit coupling, in the DFT code (1 atoms): 4 s on 4 vCPUs (AMD EPYC).", "CCSD(T) in a triple-zeta basis, and MP2 in a quadruple-zeta one, in the DFT code (1 atoms): 5 s on 4 vCPUs (AMD EPYC).", "PBE0-D3(BJ) single points of the two unrelaxed fragments, in the DFT code (5 atoms): 100 s on 8 vCPUs (AMD EPYC)."]}